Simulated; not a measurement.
{"formula": "Cs3Fe2F9", "space_group": "P6_3/mmc", "property": "lattice thermal conductivity", "of": {"temperature_K": 300}, "method": {"name": "the phonons' Boltzmann equation with three-phonon, four-phonon and isotope scattering but none by spins, and wave-like tunnelling between branches, on forces from r²SCAN+U", "program": "The DFT code, phono3py 4.13 and FourPhonon 1.3, with our own scripts for the force constants", "known_error": "In our test of r²SCAN near 300 K on 7 crystals with such strongly damped phonons, it was typically a factor of 1.4 from the measured value, and mostly too low. None of those was a metal or a magnet, or held hydrogen."}, "notes": ["The conductivity is a mean over directions, for the perfect lattice as it is at 0 K, whether or not that survives to this temperature.", "The force constants were fitted to the forces in 46 randomly displaced supercells, with Born charges found by perturbation theory with PBEsol+U, on the crystal as relaxed in that, with a U of 3.5 eV on Fe.", "The forces are those of the antiferromagnetic state that was calculated, at 0 K. Heat that the spins carry is left out, and so is their scattering of phonons. That scattering would lower the lattice's part, above all where the spins are disordered. In our test at 300 K, MnF₂, MnO and MnTe, and NiO and Fe₂O₃ with a U, came out at 0.7 to 1.4 times their measured conductivities, but Cr₂O₃ at 3.4 times.", "The strongest bonds set the cubic forces' share, which says little of a loosely held atom.", "The carriers' medians are weighted by the heat that each mode carries, and that of the free path needn't be the product of the other two. These medians follow whichever modes still carry the heat, so more scattering can raise them.", "Branches are counted from the lowest at each wavevector.", "The phonons' mesh has 243 wavevectors, and a listed mode's share of the heat is that of all its equivalent wavevectors together. The modes nearest Γ also stand for the longer waves that the mesh misses, so their shares, and those of the lowest frequencies, depend on the mesh. The four-phonon rates are sampled at random, so the lifetime and share of a mode that is scattered mostly that way can be far off.", "Tunnelling between branches is in the conductivity, and is left out of the shares of the heat and of the medians.", "An element's sites are numbered in the order in which the structure lists them.", "The heat capacity and the diffusivity too are the vibrations' alone.", "Wavevectors q are in the reciprocal axes of the conventional cell.", "The remaining notes are on the crystal's structure and ground state.", "The crystal's relaxation began in space group P-62c with 28 atoms in the primitive cell, and ended within 0.03 Å of the higher symmetry of space group P6_3/mmc.", "In our tests on five chlorides and bromides, the gap in r²SCAN with a U was up to 1.5 eV too narrow. We have tested no fluoride, whose gap may be several eV too narrow.", "r²SCAN+U can choose the wrong magnetic order, or give one to a crystal that really has none."], "caution": "Some of these results are doubtful; see the notes after them.", "values": {"conductivity_W_per_m_K": 0.87, "conductivity_by_axis_W_per_m_K": {"a": 0.81, "b": 0.81, "c": 0.98}, "isotopically_pure_conductivity_W_per_m_K": 0.87, "conductivity_in_100_nm_grains_W_per_m_K": 0.78, "conductivity_by_axis_within_one_100_nm_grain_W_per_m_K": {"a": 0.73, "b": 0.73, "c": 0.88}, "frequency_below_which_heat_is_carried_in_100_nm_grains_cm-1": {"50%": 40, "90%": 243}, "percent_of_heat_by_the_lowest_three_branches_in_100_nm_grains": 43, "lattice_thermal_diffusivity_mm2_per_s": 0.44, "isochoric_heat_capacity_MJ_per_m3_K": 1.99, "heat_carriers": {"median_free_path_nm": 6.1, "median_speed_km_per_s": 1.6, "median_lifetime_ps": 4.0, "percent_of_heat_capacity_that_carries_half_the_heat": 1.6}, "frequency_below_which_heat_is_carried_cm-1": {"50%": 36, "90%": 242}, "percent_of_heat_by_frequency_cm-1": {"0 to 50": 62, "50 to 100": 18, "100 to 150": 2, "150 to 200": 3, "200 to 250": 8, "250 to 300": 2, "300 to 350": 0, "350 to 400": 1, "over 400": 4}, "percent_of_heat_by_branch": {"1": 18, "2": 15, "3": 16, "4": 4, "5": 6, "6": 1, "7 to 84": 40}, "modes_that_carry_the_most_heat": [{"branch": 1, "at": "q = (1/9, 0, 1/3)", "equivalent_wavevectors": 12, "frequency_cm-1": 16, "speed_km_per_s": 1.6, "lifetime_ps": 25, "percent_of_heat": 6.2}, {"branch": 3, "at": "q = (1/9, 0, 0)", "equivalent_wavevectors": 6, "frequency_cm-1": 21, "speed_km_per_s": 3.1, "lifetime_ps": 13, "percent_of_heat": 6.0}, {"branch": 5, "at": "q = (1/9, 0, 1/3)", "equivalent_wavevectors": 12, "frequency_cm-1": 29, "speed_km_per_s": 2.7, "lifetime_ps": 5.6, "percent_of_heat": 4.0}, {"branch": 3, "at": "q = (0, 0, 1/3)", "equivalent_wavevectors": 2, "frequency_cm-1": 20, "speed_km_per_s": 2.6, "lifetime_ps": 23, "percent_of_heat": 3.5}, {"branch": 1, "at": "q = (1/9, 0, 0)", "equivalent_wavevectors": 6, "frequency_cm-1": 11, "speed_km_per_s": 1.6, "lifetime_ps": 28, "percent_of_heat": 3.5}, {"branch": 2, "at": "q = (1/9, 0, 0)", "equivalent_wavevectors": 6, "frequency_cm-1": 11, "speed_km_per_s": 1.6, "lifetime_ps": 20, "percent_of_heat": 2.7}, {"branch": 2, "at": "q = (1/9, 0, 1/3)", "equivalent_wavevectors": 12, "frequency_cm-1": 17, "speed_km_per_s": 1.6, "lifetime_ps": 9.2, "percent_of_heat": 2.3}, {"branch": 11, "at": "q = (2/9, 1/9, 1/3)", "equivalent_wavevectors": 24, "frequency_cm-1": 58, "speed_km_per_s": 2.0, "lifetime_ps": 3.4, "percent_of_heat": 1.9}], "heat_capacity_weighted_anharmonic_linewidth_percent_of_frequency": 6.1, "that_linewidth_without_four_phonon_scattering_percent": 3.5, "cubic_forces_at_classical_thermal_displacements_percent_of_harmonic": 26, "four_phonon_percent_of_heat_carrying_phonons_scattering": 18, "tunnelling_percent_of_conductivity": 23}, "structure": {"cell": {"a": 6.34, "c": 14.755}, "sites": [["Cs", "2c", "1/3", "2/3", 0.25], ["Cs", "4f", "1/3", "2/3", 0.5687], ["Fe", "4e", 0, 0, 0.1513], ["F", "6h", 0.867, 0.734, 0.25], ["F", "12k", 0.151, 0.302, 0.093]], "relaxed_in": "r²SCAN+U (U = 2.5 eV on Fe)", "starting_structure": "a calculated one from the Materials Project"}, "ground_state": {"method": "r²SCAN+U", "program": "dft", "energy_above_hull_meV_per_atom": 0, "magnetic_order": "antiferromagnetic", "kind_of_order_is_decided_in_this_method": false}, "notes_on_the_results": {"notes": ["The conductivity would be 21% higher without four-phonon scattering, and unchanged in the relaxation-time approximation.", "Our own correction for the longest sound waves, which phono3py's mesh samples poorly, gives 10% of the conductivity.", "The grains' walls are taken to scatter every phonon. The conductivity in grains includes 0.20 W/(m K) of tunnelling, which was calculated again with the walls' scattering added to the modes' widths. The values by axis within one grain include tunnelling.", "Tunnelling isn't calculated again for the mean values without four-phonon scattering and with one isotope of each element, but is held at 0.20 W/(m K).", "By the fitted force constants, the lowest optical mode at Γ is 36 cm⁻¹, moving the atoms mostly perpendicular to c, with 56% of its kinetic energy on Cs (38% on Cs1 and 18% on Cs2), 27% on F (17% on F2) and 17% on Fe; and the lowest mode of the waves that double the cell, at A, is 19 cm⁻¹, moving the atoms mostly perpendicular to c, with 60% of its kinetic energy on Cs (40% on Cs2 and 20% on Cs1), 24% on F (17% on F2) and 15% on Fe. Under 40 cm⁻¹ the fit can be off by tens of cm⁻¹, and can hide a weak instability. A mode can be low because its atoms are heavy, so these shares needn't show which atom is held most loosely.", "At 300 K its phonons are strongly damped. Heat then also shifts their frequencies, which is left out, and can change the value by a third or more.", "A separate calculation of its harmonic spectrum, by frozen waves, found no imaginary mode at its own wavevectors.", "The remaining notes are on the crystal's structure and ground state.", "The magnetic order is undecided, since the lowest states are too close to rank with confidence."]}, "run_times": {"this_property": ["Drawing of randomly displaced supercells: 2 s on 4 vCPUs (AMD EPYC).", "r²SCAN+U single point, 50 runs (spin-polarised): from 9 s (84 atoms, 2 k-points) to 1.7 min (112 atoms, 4 k-points) on 16 vCPUs, summing to 26 min.", "PBEsol+U single point (28 atoms, 32 k-points, spin-polarised): 22 s on 4 vCPUs (AMD EPYC).", "PBEsol+U single point (28 atoms, 108 k-points, spin-polarised): 15 s on 16 vCPUs (AMD EPYC).", "PBEsol+U relaxation (28 atoms, 32 k-points, spin-polarised, 7 steps): 20 s on 16 vCPUs (AMD EPYC).", "PBEsol+U single point with band energies, 2 runs (28 atoms, 108 k-points, spin-polarised): 23 s (bands at 12 k-points) and 51 s (bands at 41 k-points) on 16 vCPUs (AMD EPYC).", "PBEsol+U DFPT permittivity and Born charges with their ground state (28 atoms, 32 k-points, further k-points of its own for the field's response, spin-polarised): 44 s on 16 vCPUs (AMD EPYC).", "phono3py and FourPhonon, phonon Boltzmann transport with three-phonon scattering and randomly sampled four-phonon processes, after a fit of force constants to given forces (28 atoms, 243 three-phonon q-points): 3.1 min on 16 vCPUs (Intel Xeon).", "Together these used 8.5 vCPU-hours."]}}